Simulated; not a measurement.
{"property": "hyperfine couplings of a paramagnetic defect, as ESR and ENDOR would see them", "host": "rock-salt MgO", "formula": "MgO", "defect": "a vacancy of Mg", "symbol": "v_Mg", "charge": 1, "spin_S": "3/2", "method": "Every coupling is calculated by DFT, and not measured, in the plane-wave PAW program VASP 6.6.1 (a patched build), with the tensors as in Szász, Hornos, Marsman and Gali (Phys. Rev. B 88, 075202). Each is under its method's name: the screened hybrid HSE06; DD-PBE0, an unscreened hybrid with a share of 1/ε∞ = 0.333 of exact exchange (with ε∞ from r²SCAN in our DFT code); the meta-GGA r²SCAN; or the GGA PBEsol. With less exact exchange a trapped carrier tends to spread further. The cell has 160 sites, on r²SCAN's lattice from our DFT code, with the Γ point alone, a cutoff of 405 eV and the PAW files Mg_pv and O. The starting structure and the spin came from an earlier search over sites, shapes and spins, in r²SCAN and HSE06 in our DFT code. HSE06 relaxed it at that spin, aiming at forces under 0.05 eV/Å. Each method was then made self-consistent at that one structure and spin, from HSE06's orbitals. The contact term includes VASP's perturbative term for the core's polarisation at O, which VASP finds with a GGA's potential in every method. It leaves out the frozen core's polarisation at Mg. No zero-field splitting is given, since this method can't give one for spins on heavier atoms or on separate anions. The calculation is scalar-relativistic, with no spin–orbit coupling, and so has no g shift and no orbital term. It has no vibrations either. Nuclear spins, moments and abundances are from EasySpin's table, after Stone (IAEA INDC(NDS)-0658 and 0650).", "lab_check": "For nuclei other than transition-metal guests' own, the method passed its check against 73 measured couplings of 45 centres: HSE06's median error in a coupling's size was 7%, with 65 within 30%. DD-PBE0's was 7%, r²SCAN's 10% and PBEsol's 19%. HSE06's median error in 16 measured quadrupole couplings' sizes was 8%, and 58 of 71 centres had the point group of their source's model. Signs weren't checked, and many of the measured values were read from abstracts or from others' tables. Another 8 measured centres have no finished calculation.", "known_error": "In tests in HSE06 on a few centres, the largest coupling of the atom with the most spin changed by up to 7% in a cell twice as large (5 centres, in SiC, AlN, Si₃N₄ and HfO₂), by up to 3% with a higher cutoff and finer grids (9 centres), and by under 1% when relaxed further (10). In the first two of those tests, weaker couplings changed by up to 11% and 6%. All of those were at the Γ point. For five more centres in smaller cells of InGaZnO₄, In₂O₃ and ZnO, three of them at a mean-value point, the higher cutoff and finer grids changed none by over 4%. In narrower gaps the spin reaches further, and the errors are larger: for Se⁺ in Si, in PBEsol, 512 sites on a mesh changed the nearest Si's coupling by about 20%, and a weaker one by over a factor of two. Each PAW file was tested on a few small radicals or free ions, against all-electron X2C in PySCF in the same functional, with the coupling's operator by our own code. Each isotope below has VASP's error in a for the worst test with s-like spin, and for the worst with pure p or d spin, whose a comes from polarisation alone, where there was such a test. Those errors are percentages of the all-electron HSE06 value, and a positive one lies on the side away from zero. With p or d spin, much of r²SCAN's and PBEsol's difference from HSE06 in a is this error in the core's treatment, so b and the atoms' spins compare the functionals more fairly. The field gradients weren't tested in that way. Quadrupole couplings of B, Zn, Ga, Ge and In may be somewhat off. Searching 61 defects again, with three times the random moves, found a lower state at 7 of their 183 stable charges (4%).", "definitions": "Couplings are for H = S·A·I, with the state's whole spin S, and include the sign of the isotope's magnetic moment. The isotropic part a is the contact term. The axial part b is half of the dipolar principal value of largest size, so an axial tensor has a + 2b along its axis and a − b across it. At g = 2, 28.0 MHz splits a line by 1 mT. Vzz is the electric field gradient's principal value of largest size, and η is |Vxx − Vyy|/|Vzz|. In the methods other than HSE06, b and Vzz are from the principal values whose axes lie nearest to HSE06's. An atom's spin is the net spin, in electrons, of all the space that is nearer to it than to any other atom, so a vacancy's is shared among its neighbours. The parts by angular momentum are those within its PAW sphere, which misses much of a diffuse orbital and can take in some of a neighbour's. Places are in Å from the defect's middle. They and the axes are in the Cartesian frame of the primitive cell below. A small v is a vacancy.", "notes": ["DD-PBE0 gathers the spin more tightly, and has a force of 0.3 eV/Å at this structure. In a host that screens so weakly HSE06 can still spread a hole too far."], "structure_in_HSE06": {"in_words": "A 6-fold site of Mg is empty.", "atoms_as_element_x_y_z_spin": ["O -2.10 -0.01 0.00 0.78", "O 2.10 -0.01 0.00 0.78", "O 0.00 -2.11 0.00 0.73", "O 0.00 -0.02 2.19 0.16", "O 0.00 -0.02 -2.19 0.16", "O 0.00 2.23 0.00 0.05", "Mg 0.00 2.06 -2.04 0.00", "Mg 0.00 2.06 2.04 0.00"]}, "spin_on_all_atoms_by_element": {"HSE06": {"Mg": -0.06, "O": 3.06}, "DD-PBE0": {"Mg": -0.05, "O": 3.05}, "r²SCAN": {"Mg": -0.07, "O": 3.07}, "PBEsol": {"Mg": -0.04, "O": 3.04}}, "isotopes": {"¹⁷O": {"I": "5/2", "γ/2π_MHz/T": -5.774, "Q_barn": -0.0256, "natural_abundance_percent": 0.038, "tests_on_radicals": {"with s-like spin": {"all_electron_a_in_HSE06_MHz": -275, "VASP's_error_percent": {"HSE06": 3, "r²SCAN": 15, "PBEsol": 6}}, "with pure p spin": {"all_electron_a_in_HSE06_MHz": -58.8, "VASP's_error_percent": {"HSE06": 5, "r²SCAN": 69, "PBEsol": 19}}, "VASP's_error_in_b_in_HSE06_percent": 2}}, "²⁵Mg": {"I": "5/2", "γ/2π_MHz/T": -2.608, "Q_barn": 0.199, "natural_abundance_percent": 10.0, "tests_on_radicals": {"with s-like spin": {"all_electron_a_in_HSE06_MHz": -177, "VASP's_error_percent": {"HSE06": 0, "r²SCAN": -6, "PBEsol": 0}}, "VASP's_error_in_b_in_HSE06_percent": 1}}}, "about_the_shells": "No symmetry was imposed on the runs. The approximate point group has those of the crystal's operations that keep the nearby atoms within 0.07 Å (0.2 Å in a flexible network, if its bonds match), and the main spins and their couplings within 15%, in HSE06 or on a mesh if one was run. Spins and tensors are averaged over it, since the supercell and its k-point often have less symmetry than the defect. Where they split like nuclei by more than that, the group found is too low. A shell is the nuclei of one element that lie about as far from the defect's middle and whose principal values match within about 5% of the largest, by symmetry or by chance. Its values are their mean, and its place, neighbours and axis are those of one of them. Only the defect's own atoms, those with the most spin and the most strongly coupled are given, and none that lies nearly as close to the defect's image in the next cell. The values are for one frozen structure, whose spin can be gathered on fewer atoms than ESR finds. A real centre that hops or tunnels between like distortions shows their average, and one on another of the host's sites may differ.", "approximate_point_group": "C2v", "shells": [{"nucleus": "¹⁷O", "count": 2, "role": "the one with the most spin in HSE06", "place_Å": "2.10 -0.01 0.00", "neighbours": "5 Mg at 2.12 to 2.23 Å", "spin_on_each_atom": {"HSE06": 0.775, "DD-PBE0": 0.838, "r²SCAN": 0.617, "PBEsol": 0.491}, "spin_in_its_sphere_in_HSE06": {"s": 0.012, "p": 0.621}, "isotropic_a_MHz": {"HSE06": -15.2, "DD-PBE0": -17.3, "r²SCAN": -25.8, "PBEsol": -8.04}, "core's_part_of_a_in_HSE06_MHz": 32.4, "axial_b_MHz": {"HSE06": -38.2, "DD-PBE0": -41.0, "r²SCAN": -30.3, "PBEsol": -21.7}, "principal_values_in_HSE06_MHz": [-91.6, 23.5, 22.5], "axis_of_b_in_HSE06": "1.00 -0.01 0.00", "quadrupole_coupling_eQVzz/h_MHz": {"HSE06": -14.4, "DD-PBE0": -15.7, "r²SCAN": -11.0, "PBEsol": -7.5}, "η_in_HSE06": 0.02}, {"nucleus": "¹⁷O", "count": 1, "place_Å": "0.00 -2.11 0.00", "from_the_nearest_atom_with_the_most_spin_Å": 2.97, "neighbours": "5 Mg at 2.12 to 2.23 Å", "spin_on_each_atom": {"HSE06": 0.728, "DD-PBE0": 0.808, "r²SCAN": 0.583, "PBEsol": 0.49}, "spin_in_its_sphere_in_HSE06": {"s": 0.011, "p": 0.588}, "isotropic_a_MHz": {"HSE06": -15.1, "DD-PBE0": -17.2, "r²SCAN": -24.6, "PBEsol": -8.2}, "core's_part_of_a_in_HSE06_MHz": 30.7, "axial_b_MHz": {"HSE06": -35.7, "DD-PBE0": -39.6, "r²SCAN": -27.5, "PBEsol": -20.1}, "principal_values_in_HSE06_MHz": [-86.5, 21.7, 19.7], "axis_of_b_in_HSE06": "0.00 1.00 0.00", "quadrupole_coupling_eQVzz/h_MHz": {"HSE06": -13.4, "DD-PBE0": -15.1, "r²SCAN": -9.94, "PBEsol": -6.88}, "η_in_HSE06": 0.05}, {"nucleus": "¹⁷O", "count": 2, "place_Å": "0.00 -0.02 -2.19", "from_the_nearest_atom_with_the_most_spin_Å": 3.03, "neighbours": "5 Mg at 2.05 to 2.09 Å", "spin_on_each_atom": {"HSE06": 0.156, "DD-PBE0": 0.112, "r²SCAN": 0.201, "PBEsol": 0.187}, "spin_in_its_sphere_in_HSE06": {"s": 0.004, "p": 0.138}, "isotropic_a_MHz": {"HSE06": -5.55, "DD-PBE0": -5.57, "r²SCAN": -8.46, "PBEsol": -2.77}, "core's_part_of_a_in_HSE06_MHz": 7.28, "axial_b_MHz": {"HSE06": -6.9, "DD-PBE0": -5.12, "r²SCAN": -8.04, "PBEsol": -6.0}, "principal_values_in_HSE06_MHz": [-19.4, 2.65, 0.07], "axis_of_b_in_HSE06": "0.00 -0.27 0.96", "quadrupole_coupling_eQVzz/h_MHz": {"HSE06": -1.73, "DD-PBE0": -1.11, "r²SCAN": -2.13, "PBEsol": -1.44}, "η_in_HSE06": 0.44}, {"nucleus": "¹⁷O", "count": 8, "place_Å": "4.19 -2.08 0.00", "from_the_nearest_atom_with_the_most_spin_Å": 2.94, "neighbours": "6 Mg at 2.07 to 2.14 Å", "spin_on_each_atom": {"HSE06": 0.028, "DD-PBE0": 0.023, "r²SCAN": 0.036, "PBEsol": 0.04}, "spin_in_its_sphere_in_HSE06": {"s": 0.001, "p": 0.026}, "isotropic_a_MHz": {"HSE06": -0.67, "DD-PBE0": -0.81, "r²SCAN": -1.27, "PBEsol": -0.36}, "core's_part_of_a_in_HSE06_MHz": 1.39, "axial_b_MHz": {"HSE06": -1.74, "DD-PBE0": -1.5, "r²SCAN": -1.99, "PBEsol": -1.87}, "principal_values_in_HSE06_MHz": [-4.15, 1.08, 1.05], "axis_of_b_in_HSE06": "0.71 -0.70 0.00", "quadrupole_coupling_eQVzz/h_MHz": {"HSE06": -0.7, "DD-PBE0": -0.66, "r²SCAN": -0.68, "PBEsol": -0.59}, "η_in_HSE06": 0.58}, {"nucleus": "¹⁷O", "count": 4, "place_Å": "-4.19 2.07 0.00", "from_the_nearest_atom_with_the_most_spin_Å": 2.95, "neighbours": "6 Mg at 2.07 to 2.15 Å", "spin_on_each_atom": {"HSE06": 0.026, "DD-PBE0": 0.021, "r²SCAN": 0.035, "PBEsol": 0.039}, "spin_in_its_sphere_in_HSE06": {"p": 0.024}, "isotropic_a_MHz": {"HSE06": -0.55, "DD-PBE0": -0.66, "r²SCAN": -1.2, "PBEsol": -0.33}, "core's_part_of_a_in_HSE06_MHz": 1.28, "axial_b_MHz": {"HSE06": -1.62, "DD-PBE0": -1.38, "r²SCAN": -1.99, "PBEsol": -2.02}, "principal_values_in_HSE06_MHz": [-3.79, 1.08, 1.06], "axis_of_b_in_HSE06": "0.74 -0.67 0.00", "quadrupole_coupling_eQVzz/h_MHz": {"HSE06": -0.67, "DD-PBE0": -0.64, "r²SCAN": -0.71, "PBEsol": -0.66}, "η_in_HSE06": 0.59}, {"nucleus": "¹⁷O", "count": 1, "place_Å": "0.00 2.23 0.00", "from_the_nearest_atom_with_the_most_spin_Å": 3.07, "neighbours": "5 Mg at 2.01 to 2.05 Å", "spin_on_each_atom": {"HSE06": 0.045, "DD-PBE0": 0.033, "r²SCAN": 0.083, "PBEsol": 0.102}, "spin_in_its_sphere_in_HSE06": {"s": 0.001, "p": 0.041}, "isotropic_a_MHz": {"HSE06": -1.21, "DD-PBE0": -1.27, "r²SCAN": -3.06, "PBEsol": -1.22}, "core's_part_of_a_in_HSE06_MHz": 2.19, "axial_b_MHz": {"HSE06": 1.39, "DD-PBE0": 1.11, "r²SCAN": 2.3, "PBEsol": 2.63}, "principal_values_in_HSE06_MHz": [-3.25, -1.97, 1.58], "axis_of_b_in_HSE06": "0.00 0.00 1.00", "quadrupole_coupling_eQVzz/h_MHz": {"HSE06": -0.91, "DD-PBE0": -0.83, "r²SCAN": -0.94, "PBEsol": -0.72}, "η_in_HSE06": 0.99}, {"nucleus": "²⁵Mg", "count": 3, "place_Å": "4.33 0.01 0.00", "from_the_nearest_atom_with_the_most_spin_Å": 2.23, "neighbours": "6 O at 2.01 to 2.23 Å", "spin_on_each_atom": {"HSE06": 0.007, "DD-PBE0": 0.009, "r²SCAN": 0.005, "PBEsol": 0.005}, "spin_in_its_sphere_in_HSE06": {"s": -0.002, "p": 0.001, "d": 0.002}, "isotropic_a_MHz": {"HSE06": 1.9, "DD-PBE0": 1.79, "r²SCAN": 1.47, "PBEsol": 0.94}, "axial_b_MHz": {"HSE06": -0.27, "DD-PBE0": -0.31, "r²SCAN": -0.21, "PBEsol": -0.17}, "principal_values_in_HSE06_MHz": [2.18, 2.17, 1.35], "axis_of_b_in_HSE06": "1.00 0.02 0.00", "η_in_HSE06": 0.13}, {"nucleus": "²⁵Mg", "count": 2, "place_Å": "-2.13 -2.14 0.00", "from_the_nearest_atom_with_the_most_spin_Å": 2.12, "neighbours": "6 O at 2.06 to 2.13 Å", "spin_on_each_atom": {"HSE06": -0.009, "DD-PBE0": -0.009, "r²SCAN": -0.009, "PBEsol": -0.006}, "spin_in_its_sphere_in_HSE06": {"s": -0.002, "p": -0.002, "d": -0.001}, "isotropic_a_MHz": {"HSE06": 1.26, "DD-PBE0": 1.27, "r²SCAN": 1.21, "PBEsol": 1.23}, "axial_b_MHz": {"HSE06": 0.07, "DD-PBE0": 0.08, "r²SCAN": 0.05, "PBEsol": 0.07}, "principal_values_in_HSE06_MHz": [1.41, 1.22, 1.16], "axis_of_b_in_HSE06": "0.00 0.00 1.00", "quadrupole_coupling_eQVzz/h_MHz": {"HSE06": -2.76, "DD-PBE0": -3.28, "r²SCAN": -1.65, "PBEsol": -0.9}, "η_in_HSE06": 0.33}], "agreement_between_methods": {"about": "Each is against HSE06. The overlap is 1 − Σ|s − s′|/Σ(|s| + |s′|) over all atoms, and is 1 where their spins are the same. The counts and the mean are over the shells above that have a principal value of 5 MHz or more in HSE06, and the mean is of the changes' sizes, in the principal value whose axis lies nearest to that of HSE06's largest.", "DD-PBE0": {"overlap_of_the_atoms'_spins": 0.93, "shells_with_the_same_sign_of_a": "3 of 3", "same_strongest_shell": true, "mean_change_in_the_largest_principal_value_percent": 13}, "r²SCAN": {"overlap_of_the_atoms'_spins": 0.85, "shells_with_the_same_sign_of_a": "3 of 3", "same_strongest_shell": true, "mean_change_in_the_largest_principal_value_percent": 14}, "PBEsol": {"overlap_of_the_atoms'_spins": 0.74, "shells_with_the_same_sign_of_a": "3 of 3", "same_strongest_shell": true, "mean_change_in_the_largest_principal_value_percent": 37}}, "host_crystal": {"space_group": "Fm-3m", "primitive_cell_Å": ["2.1019 -2.1019 0.0000", "-2.1019 0.0000 -2.1019", "2.1019 2.1019 0.0000"], "supercell_matrix": [[1, 4, 5], [-1, -2, 3], [3, -2, -1]], "nearest_image_Å": 12.6}, "run_times": ["a rough start in PBEsol or PBEsol+U, an HSE06 relaxation, and the couplings in HSE06 and then in the three other methods, in VASP (159 atoms): 4,458 s on 16 vCPUs (AMD EPYC)."]}